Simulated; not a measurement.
{"formula": "Li2In2TeS3", "space_group": "C2", "property": "relaxed structure and formation energy", "method": {"name": "r²SCAN+rVV10", "program": "dft", "known_error": "On compounds with a large volume per atom in our tests, it missed measured formation enthalpies by 0.06 eV per atom and volumes by 1.7% on average. Its competing phases and elements may have used any of our builds. Put on one zero, their energies agreed within 0.13 meV per atom in nine of ten, but about one magnetic run in fifty ended in another state."}, "notes": ["A learned potential took the relaxation's first steps, and DFT finished it. No distortion of lower symmetry was looked for, except any that an order of spins or orbitals brings, so the crystal may be unstable against one.", "The values with spin–orbit coupling rest on a further run, with no atom moved. All the others leave it out.", "The hull is built from a list of measured and predicted phases of these elements, in the same method. Most of those were relaxed by a learned potential and then loosely by DFT, which in a few left the potential's cell as it was.", "A label such as S1 counts that element's sites, in the structure's order.", "The formation energy is relative to bcc Li, fcc In, trigonal Te and orthorhombic S₈.", "Our list of phases has no other structure of this formula, so none was compared.", "The gap in r²SCAN+rVV10 is typically 20 to 30% too narrow, by our tests."], "values": {"formation_energy_eV_per_atom": -1.01, "energy_above_hull_meV_per_atom": 20, "cohesive_energy_eV_per_atom": 3.54, "band_gap_eV": 2.24, "gap_is_direct": true, "least_direct_gap_eV": 2.24, "density_g_per_cm3": 3.93, "volume_Å3_per_atom": 24.7, "magnetic_order": "none", "formation_energy_with_spin_orbit_eV_per_atom": -1.008, "band_gap_with_spin_orbit_eV": 2.17, "least_direct_gap_with_spin_orbit_eV": 2.17, "dimensions_of_bonding": 3, "is_polar": true, "nearest_neighbours_Å": {"Li–S": 2.43, "In–S": 2.48, "Li–Te": 2.72}, "neighbours": {"Li": "3 S (1 at 2.43, 1 at 2.44 and 1 at 2.46 Å) and 1 Te at 2.72 Å [LiS₃Te, with angles of 98 to 118°]", "In": "3 S (1 at 2.48, 1 at 2.49 and 1 at 2.50 Å) and 1 Te at 2.74 Å [InS₃Te tetrahedron, angles 105 to 112°]", "Te": "2 Li at 2.72 Å and 2 In at 2.74 Å", "S1": "2 Li at 2.43 Å and 2 In at 2.48 Å", "S2": "2 Li at 2.44 and 2.46 Å and 2 In at 2.49 and 2.50 Å"}, "shortest_distances_of_other_pairs_Å": {"Li–In": 3.81, "Li–Li": 3.82}, "lowest_mixture_of_other_formulas": [{"formula": "LiInS2", "space_group": "Pna2_1", "share_of_atoms": 0.75, "formation_energy_eV_per_atom": -1.124, "structure_is_from": "the Materials Project"}, {"formula": "LiInTe2", "space_group": "I-42d", "share_of_atoms": 0.25, "formation_energy_eV_per_atom": -0.746, "structure_is_from": "the Materials Project"}], "energy_above_that_mixture_meV_per_atom": 20}, "structure": {"cell": {"a": 12.818, "b": 5.789, "c": 5.956, "beta": 116.59}, "sites": [["Li", "4c", 0.1426, 0, 0.8621], ["In", "4c", 0.127, 0.4575, 0.388], ["Te", "2a", 0, 0.7522, 0], ["S", "2b", 0, 0.2079, 0.5], ["S", "4c", 0.2498, 0.7157, 0.7446]], "relaxed_in": "r²SCAN+rVV10", "before_relaxation": {"source": "a calculated one, made by putting other elements into a structure from the Materials Project or the Crystallography Open Database and relaxing it with the learned potential PET-OMat", "space_group": "C2", "cell": {"a": 12.912, "b": 5.883, "c": 6.032, "beta": 116.4}, "sites": [["Li", "4c", 0.1416, 0, 0.8608], ["In", "4c", 0.1279, 0.458, 0.3894], ["Te", "2a", 0, 0.749, 0], ["S", "2b", 0, 0.2091, 0.5], ["S", "4c", 0.2497, 0.7155, 0.745]]}}, "notes_on_the_results": {"notes": ["Through its 1 Te and 3 S, Li shares corners with 4 Li (Li–S/Te–Li 103 to 121°) and 8 In. Through its 1 Te and 3 S, In shares corners with 8 Li and 4 In (In–S/Te–In 103 to 109°).", "No moments survive from a start with parallel spins.", "The band gap is direct, at Γ."]}, "run_times": {"relaxation_and_ground_state": ["The learned potential PET-MAD, first guess at the structure, which DFT may not use (8 atoms): 13 s on 4 vCPUs (AMD EPYC).", "r²SCAN+rVV10 single point, 3 runs (8 atoms): from 8 s (32 k-points) to 20 s (200 k-points) on 4 vCPUs (AMD EPYC), summing to 37 s.", "r²SCAN+rVV10 relaxation (8 atoms, 48 k-points, 5 steps): 11 s on 4 vCPUs (AMD EPYC).", "r²SCAN+rVV10 single point with band energies (8 atoms, 48 k-points, bands at 106 k-points): 7 s on 16 vCPUs (AMD EPYC).", "r²SCAN+rVV10 single point with band energies (8 atoms, 48 k-points, bands at 5 k-points): 6 s on 4 vCPUs (AMD EPYC).", "r²SCAN+rVV10+SOC single point with band energies (8 atoms, 32 k-points, bands at 10 k-points): 7 s on 16 vCPUs (AMD EPYC).", "Together these used 8.2 vCPU-minutes."]}}